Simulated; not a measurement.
{"material": "amorphous SiO₂/largely crystalline HfO₂ with an oxide layer of 75% Pr and 25% Gd", "family": "dipole layers between amorphous silica and largely crystalline hafnia", "design": {"dopant": "Pr", "codopant": "Gd", "share": 25}, "added_cations_1e14_per_cm2": {"Gd": 1.81, "Pr": 5.44}, "method": "Learned potentials made this structure. NEP89 quenched the two films, and PET-MAD relaxed them, and then, with every mass set to 25 u, melted the middle of the stack at 5000 K, held it at 3200 K for 4.5 ps, cooled it to 1400 K in 9 ps and then to 100 K, and relaxed it. r²SCAN in VASP at 420 eV (PAW, Γ point, dipole correction) then relaxed it for up to 12 steps, towards 0.12 eV/Å. Atoms tagged 0 stayed where the potentials put them, and those tagged 2 moved as one body. A threshold shift is the vacuum step of a blank, which is the same stack with a layer of HfO₂, less this stack's. The learned potential is poor for open 4f shells, so it melted Y in place of Gd, and only the DFT relaxation tells the two apart. There Gd is trivalent, with its 4f electrons held in the core, so their levels are left out of the gap. The learned potential is poor for open 4f shells, so it melted La in place of Pr, and only the DFT relaxation tells the two apart. There Pr is trivalent, with its 4f electrons held in the core, so their levels are left out of the gap. Our DFT code has no PAW file of Eu, Gd or Yb with 4f in the core, so VASP calculated these cells. The undoped ones are our DFT code's.", "check_against_measurements": "This method missed its check: for six elements, differences between mean shifts were 0.32 V off, where 0.25 was allowed and predicting no change gives 0.44. That supports a large change's direction, and not its size. The other quantities are unchecked. Measured with Gd alone, in other stacks: about −0.35 V from a cap of unknown dose, though +0.11 V without the gate's silicon overlayer (Caraveo-Frescas et al., Applied Physics Letters, 2012). No measured shift was compared for Pr.", "limits": "There is no silicon channel, gate metal or fixed charge, and the layer was put at the interface by hand. The potentials have no explicit long-range electrostatics. PET-MAD's energies favour large dipoles more than r²SCAN's do, so it probably exaggerates differences between layers. The slab's free faces can set its gap. The melt's height is fixed by an assumed volume for each oxide, which the added thickness mostly repeats.", "note": "This is one small glass. Its step scatters from glass to glass by 0.6 to 1.2 V, depending on the layer, so only the mean of many is a prediction. A state's shares are of its weight inside VASP's PAW spheres, and another division would give other shares.", "caution": "Some of these results are doubtful; see the notes after them.", "zero_of_the_shifts": "The blank only adds HfO₂ to HfO₂, which should shift nothing, yet its vacuum step lies 0.26 ± 0.05 V from that of the stack with no layer, for an unknown cause. So the zero of these shifts is unsure by about that much, and those from the blank were mostly more negative than the measured ones.", "threshold_shift_of_all_cells_V": {"mean": -0.551, "standard_error": 0.065, "cells": 128, "mean_from_the_stack_with_no_layer": -0.287}, "r2SCAN": {"vacuum_step_hafnia_less_silica_eV": 0.933, "slab_gap_eV": 4.249, "highest_filled_state_shares": {"Si": 0.0, "O": 0.93, "Hf": 0.07, "Pr": 0.0, "Gd": 0.0}, "lowest_empty_state_shares": {"Si": 0.32, "O": 0.5, "Hf": 0.01, "Pr": 0.03, "Gd": 0.13}, "threshold_shift_V": -1.329, "largest_force_left_eV_per_angstrom": 0.099, "dopants": {"Gd": {"effective_coordination_number": 4.7, "oxygen_bond_angstrom": 2.277, "share_of_its_oxygens_on_Si": 0.89, "share_of_its_oxygens_on_Hf": 0.0}, "Pr": {"effective_coordination_number": 5.55, "oxygen_bond_angstrom": 2.399, "share_of_its_oxygens_on_Si": 0.5, "share_of_its_oxygens_on_Hf": 0.54}}, "Si_O_Si_bridges": 40, "oxygens_on_one_Si": 16, "O_O_bonds": 0}, "structure_from_the_learned_potentials": {"cell_angstrom": [10.5, 10.5, 30.0], "elements": "Si O O Si Si Si Si O O Si Si O Si O O O O O O Si O O Si O O O O Si O Si O Si O O O O O O Si O O O Si O Si O Si Si O Si O Si Si O O Si O O O O O O O Si O Si O O O O O O O O O O Hf O O O O O O Hf Hf O Hf Hf Hf Hf O Hf O O Hf Hf Hf O O O O O O Hf Hf O O O O O O O Hf O O Hf O O O O O Hf O Hf O O O O O O O Hf O Hf O Hf Hf O O O Hf O Hf Hf O Pr Gd Pr O O Pr Pr O Gd Pr Pr O O O O O O O O", "tags": "11100111110010101000110110011010100010101011100001110010100110110111010111121121121111111211121121112122112111212211122121112212122112112111221111111111111111111111", "positions_angstrom": [[9.741, 4.222, 14.272], [4.457, 4.503, 10.42], [4.727, 6.936, 11.18], [3.596, 3.694, 6.397], [5.059, 10.08, 8.216], [7.684, 4.139, 11.946], [3.616, 5.751, 11.03], [8.835, 0.432, 11.746], [9.83, 2.714, 14.787], [1.801, 9.856, 14.968], [6.963, 6.134, 7.984], [6.933, 4.547, 8.274], [10.197, 10.499, 10.981], [4.485, 0.013, 5.006], [8.993, 4.448, 12.848], [4.47, 0.942, 7.52], [0.942, 1.053, 11.043], [0.477, 1.61, 7.664], [4.698, 9.013, 7.069], [1.615, 8.083, 6.855], [3.014, 5.244, 12.461], [10.34, 5.882, 9.117], [4.222, 6.594, 6.349], [2.38, 6.035, 10.014], [8.115, 3.686, 10.436], [10.227, 4.294, 7.006], [6.672, 10.283, 8.383], [6.378, 6.892, 10.959], [2.254, 2.773, 12.54], [5.058, 1.201, 6.003], [0.719, 4.565, 11.311], [3.952, 9.093, 5.605], [9.795, 10.437, 9.409], [4.401, 7.62, 5.069], [2.312, 8.982, 5.646], [0.42, 6.954, 6.783], [6.951, 8.226, 11.634], [8.428, 6.353, 7.281], [4.305, 3.208, 9.445], [5.656, 6.439, 7.092], [1.178, 0.348, 16.091], [4.059, 3.789, 7.944], [2.435, 1.543, 11.392], [3.209, 2.216, 10.099], [7.225, 3.258, 9.168], [4.502, 2.638, 5.552], [7.608, 0.792, 7.484], [0.862, 3.185, 7.481], [8.03, 2.126, 8.356], [0.845, 8.482, 12.774], [0.818, 9.906, 13.671], [1.064, 5.089, 9.82], [9.959, 5.845, 7.522], [2.048, 3.235, 6.38], [3.848, 2.159, 15.506], [10.395, 0.1, 7.917], [2.37, 8.07, 12.539], [1.39, 3.783, 8.907], [3.802, 5.15, 5.748], [4.787, 9.786, 9.761], [3.407, 0.52, 12.097], [8.996, 0.065, 7.055], [6.322, 5.026, 15.511], [5.673, 6.528, 15.521], [0.916, 9.347, 7.656], [1.686, 4.31, 12.581], [5.806, 2.53, 9.579], [9.144, 5.334, 15.283], [6.688, 1.162, 6.168], [6.806, 6.905, 9.397], [2.917, 7.122, 7.264], [0.117, 8.992, 11.394], [3.629, 7.538, 21.462], [1.417, 3.626, 20.337], [3.66, 2.849, 18.058], [6.734, 0.304, 24.994], [7.662, 5.19, 17.108], [4.486, 0.499, 18.514], [8.664, 6.08, 23.354], [10.108, 5.654, 20.061], [8.334, 9.314, 15.15], [9.928, 4.04, 22.612], [4.704, 8.314, 19.184], [5.235, 1.472, 16.75], [0.009, 4.112, 18.834], [7.687, 8.058, 18.761], [2.795, 1.358, 19.35], [5.451, 6.718, 20.273], [0.191, 2.388, 21.643], [5.261, 5.88, 23.863], [9.01, 7.624, 21.237], [5.581, 2.41, 22.15], [6.004, 0.076, 12.749], [3.574, 9.472, 23.822], [5.614, 9.963, 20.132], [10.326, 6.002, 22.05], [7.6, 7.658, 22.648], [3.759, 10.388, 20.936], [8.802, 3.599, 17.762], [9.472, 2.533, 20.005], [6.646, 4.882, 24.837], [7.064, 0.192, 19.016], [0.366, 7.581, 23.118], [5.494, 9.923, 23.803], [2.564, 8.295, 19.807], [6.367, 8.401, 21.142], [7.408, 2.747, 22.904], [6.234, 6.067, 22.044], [3.998, 2.557, 20.714], [6.368, 2.878, 17.674], [1.986, 2.543, 22.738], [1.124, 4.532, 17.263], [2.738, 0.615, 22.566], [6.059, 7.951, 23.974], [7.043, 7.214, 16.306], [9.542, 7.621, 19.236], [10.004, 8.654, 17.449], [6.379, 0.336, 22.186], [4.62, 4.167, 22.84], [9.861, 9.816, 19.855], [3.507, 6.612, 24.366], [2.864, 4.165, 21.705], [5.904, 9.965, 16.611], [0.155, 10.484, 18.092], [8.542, 9.338, 23.265], [9.886, 0.872, 22.709], [1.047, 1.895, 18.245], [8.898, 2.467, 24.943], [2.146, 7.258, 18.251], [1.834, 5.706, 22.331], [4.454, 1.358, 23.39], [7.935, 2.0, 18.809], [0.894, 4.568, 13.984], [8.176, 0.996, 23.824], [6.454, 1.645, 15.147], [10.211, 9.352, 21.939], [8.3, 4.123, 24.039], [6.316, 5.42, 18.778], [1.447, 0.923, 20.881], [6.487, 2.678, 20.251], [2.457, 7.739, 23.121], [1.452, 9.67, 22.87], [5.082, 3.703, 19.15], [7.698, 9.29, 17.153], [3.404, 10.061, 14.669], [0.683, 6.636, 16.319], [4.283, 8.996, 12.878], [4.896, 2.045, 13.45], [9.346, 6.108, 17.788], [5.571, 7.392, 14.132], [8.111, 7.422, 13.916], [3.846, 8.73, 16.916], [0.87, 7.971, 20.685], [6.797, 10.28, 10.845], [1.691, 2.673, 16.084], [8.34, 0.915, 14.193], [10.393, 7.418, 13.533], [6.818, 2.995, 12.595], [4.109, 5.157, 20.233], [1.854, 8.382, 15.613], [4.333, 6.624, 16.368], [2.11, 9.957, 18.675], [6.987, 5.632, 11.79], [8.85, 0.683, 17.371]]}, "structure_after_r2SCAN": {"cell_angstrom": [10.5, 10.5, 30.0], "elements": "Si O O Si Si Si Si O O Si Si O Si O O O O O O Si O O Si O O O O Si O Si O Si O O O O O O Si O O O Si O Si O Si Si O Si O Si Si O O Si O O O O O O O Si O Si O O O O O O O O O O Hf O O O O O O Hf Hf O Hf Hf Hf Hf O Hf O O Hf Hf Hf O O O O O O Hf Hf O O O O O O O Hf O O Hf O O O O O Hf O Hf O O O O O O O Hf O Hf O Hf Hf O O O Hf O Hf Hf O Pr Gd Pr O O Pr Pr O Gd Pr Pr O O O O O O O O", "tags": "11100111110010101000110110011010100010101011100001110010100110110111010111121121121111111211121121112122112111212211122121112212122112112111221111111111111111111111", "positions_angstrom": [[9.682, 4.36, 14.259], [4.446, 4.522, 10.42], [4.72, 6.978, 11.133], [3.596, 3.694, 6.397], [5.059, 10.08, 8.216], [7.652, 4.164, 11.955], [3.615, 5.792, 11.014], [8.829, 0.511, 11.781], [9.704, 2.866, 14.838], [1.659, 10.022, 14.995], [6.963, 6.134, 7.984], [6.933, 4.547, 8.274], [10.179, 10.566, 10.996], [4.485, 0.013, 5.006], [8.987, 4.482, 12.798], [4.47, 0.942, 7.52], [0.918, 1.131, 11.03], [0.477, 1.61, 7.664], [4.698, 9.013, 7.069], [1.615, 8.083, 6.855], [3.004, 5.32, 12.456], [10.339, 5.881, 9.11], [4.222, 6.594, 6.349], [2.384, 6.05, 9.982], [8.085, 3.673, 10.454], [10.227, 4.294, 7.006], [6.672, 10.283, 8.383], [6.373, 6.926, 10.96], [2.274, 2.847, 12.521], [5.058, 1.201, 6.003], [0.72, 4.603, 11.311], [3.952, 9.093, 5.605], [9.794, 10.481, 9.413], [4.401, 7.62, 5.069], [2.312, 8.982, 5.646], [0.42, 6.954, 6.783], [6.982, 8.249, 11.637], [8.428, 6.353, 7.281], [4.298, 3.223, 9.451], [5.656, 6.439, 7.092], [0.969, 0.54, 16.051], [4.059, 3.789, 7.944], [2.409, 1.599, 11.391], [3.2, 2.23, 10.086], [7.219, 3.259, 9.171], [4.502, 2.638, 5.552], [7.608, 0.792, 7.484], [0.862, 3.185, 7.481], [8.03, 2.126, 8.356], [0.787, 8.571, 12.8], [0.784, 10.038, 13.622], [1.067, 5.099, 9.817], [9.959, 5.845, 7.522], [2.048, 3.235, 6.38], [3.664, 2.335, 15.44], [10.395, 0.1, 7.917], [2.303, 8.121, 12.56], [1.39, 3.783, 8.907], [3.802, 5.15, 5.748], [4.765, 9.791, 9.752], [3.376, 0.579, 12.11], [8.996, 0.065, 7.055], [6.172, 5.138, 15.54], [5.531, 6.644, 15.428], [0.916, 9.347, 7.656], [1.681, 4.376, 12.593], [5.795, 2.534, 9.574], [9.07, 5.54, 15.172], [6.688, 1.162, 6.168], [6.807, 6.913, 9.393], [2.917, 7.122, 7.264], [0.098, 9.055, 11.387], [3.303, 7.611, 21.417], [1.065, 3.748, 20.317], [3.315, 2.928, 18.022], [6.397, 0.388, 24.935], [7.36, 5.386, 17.195], [4.182, 0.577, 18.458], [8.327, 6.164, 23.295], [9.756, 5.755, 20.022], [8.148, 9.486, 15.099], [9.591, 4.124, 22.553], [4.38, 8.409, 19.174], [4.962, 1.53, 16.706], [-0.311, 4.218, 18.808], [7.415, 8.198, 18.686], [2.489, 1.439, 19.308], [5.059, 6.807, 20.28], [-0.143, 2.478, 21.605], [4.924, 5.964, 23.804], [8.684, 7.726, 21.197], [5.237, 2.521, 22.116], [5.972, 0.165, 12.771], [3.237, 9.556, 23.763], [5.312, 10.054, 20.106], [9.988, 6.085, 22.008], [7.263, 7.742, 22.588], [3.421, 10.441, 20.874], [8.429, 3.762, 17.798], [9.156, 2.615, 19.966], [6.309, 4.966, 24.778], [6.755, 0.323, 19.033], [0.029, 7.665, 23.059], [5.157, 10.007, 23.744], [2.244, 8.439, 19.787], [6.037, 8.477, 21.094], [7.071, 2.831, 22.845], [5.889, 6.154, 22.0], [3.673, 2.629, 20.668], [6.015, 2.922, 17.68], [1.649, 2.627, 22.679], [0.807, 4.678, 17.265], [2.401, 0.699, 22.507], [5.722, 8.035, 23.915], [6.872, 7.364, 16.222], [9.244, 7.744, 19.213], [9.767, 8.776, 17.434], [6.042, 0.42, 22.127], [4.283, 4.251, 22.781], [9.571, 9.927, 19.825], [3.17, 6.696, 24.306], [2.518, 4.25, 21.659], [5.648, 10.023, 16.606], [-0.145, 10.617, 18.076], [8.205, 9.422, 23.206], [9.549, 0.956, 22.65], [0.74, 2.014, 18.232], [8.561, 2.551, 24.884], [1.923, 7.374, 18.234], [1.497, 5.79, 22.272], [4.117, 1.442, 23.331], [7.598, 2.121, 18.808], [0.864, 4.618, 13.984], [7.839, 1.08, 23.765], [6.255, 1.689, 15.179], [9.873, 9.433, 21.914], [7.963, 4.207, 23.98], [5.969, 5.531, 18.755], [1.143, 1.043, 20.828], [6.167, 2.827, 20.233], [2.12, 7.823, 23.062], [1.115, 9.754, 22.811], [4.75, 3.785, 19.111], [7.455, 9.415, 17.084], [3.293, 10.179, 14.759], [0.43, 6.806, 16.346], [4.207, 9.056, 12.954], [4.794, 2.105, 13.453], [9.074, 6.26, 17.747], [5.522, 7.411, 13.988], [8.026, 7.542, 13.938], [3.604, 8.814, 16.947], [0.55, 8.06, 20.632], [6.787, 10.336, 10.879], [1.527, 2.831, 16.139], [8.197, 1.098, 14.197], [10.317, 7.55, 13.585], [6.784, 3.034, 12.645], [3.769, 5.217, 20.206], [1.653, 8.556, 15.648], [4.153, 6.789, 16.195], [1.797, 10.065, 18.624], [6.935, 5.638, 11.775], [8.548, 0.795, 17.359]]}, "notes_on_the_results": {"known_limit": "Where our DFT code holds a lanthanide's 4f shell in the core, it uses pslibrary's PAW files with an added f projector. That projector was set by agreement with VASP, so a repeat in VASP isn't wholly independent. "}, "run_times": ["melt and quench of 2 cells with the learned potential PET-MAD, 64 runs (164 atoms): 1,934 to 5,823 s each on 4 vCPUs (AMD EPYC, Intel Xeon).", "r²SCAN relaxation in VASP, 128 runs (164 atoms): 898 to 4,539 s each on 16 vCPUs (AMD EPYC, Intel Xeon).", "HSE06 single point in VASP, 4 runs (164 atoms): 1,324 to 2,390 s each on 16 vCPUs (AMD EPYC, Intel Xeon)."]}